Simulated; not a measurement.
{"formula": "Ca2ZnAsN", "space_group": "P2_1/m", "property": "refractive index and optical absorption", "method": {"name": "r²SCAN by independent particles, moved to HSE06's gap, without excitons, local fields, phonons or spin–orbit coupling", "program": "dft", "known_error": "In our tests on 54 crystals with direct gaps over 1.2 eV, it missed the refractive index measured below the gap by 3% on average, while Abbe numbers were about a quarter too high, and absorption near the edge was often only half the measured."}, "notes": ["The onsets share the error of HSE06's gap. In our tests on 150 semiconductors to which it gave 1 to 4 eV, HSE06 missed the measured gap by 0.3 eV on average, and was up to about 1 eV too narrow in ionic ones."], "caution": "Some of these results are doubtful; see the notes after them.", "structure": {"cell": {"a": 6.676, "b": 3.842, "c": 7.996, "beta": 107.52}, "sites": [["Ca", "2e", 0.1767, 0.25, 0.3725], ["Ca", "2e", 0.191, 0.25, 0.9661], ["Zn", "2e", 0.5339, 0.25, 0.7497], ["As", "2e", 0.6931, 0.25, 0.3034], ["N", "2e", 0.8327, 0.25, 0.8286]], "relaxed_in": "r²SCAN", "starting_structure": "a calculated one from the Alexandria database"}, "values": {"refractive_index_at_long_wavelengths": 2.77, "electronic_permittivity": 7.69, "refractive_index_at_589_nm": 3.19, "refractive_index_at_589_nm_by_polarisation": {"at 4° from c": 2.94, "nearly perpendicular to the bc plane": 3.21, "along b": 3.41}, "birefringence_at_long_wavelengths": 0.302, "birefringence_at_589_nm": 0.474, "abbe_number": null, "onset_of_direct_absorption_at_1_per_μm_eV": 1.87, "onset_above_band_gap_eV": 0.41, "onset_of_direct_absorption_at_10_per_μm_eV": 2.78, "direct_absorption_at_589_nm_per_μm": 1.6, "efficiency_of_an_ideal_solar_cell_0.5_μm_thick_by_direct_absorption_percent": 19.0}, "ground_state": {"method": "r²SCAN", "program": "dft", "energy_above_hull_meV_per_atom": 0, "magnetic_order": "none"}, "notes_on_the_results": {"notes": ["Every transition is moved up by 0.26 eV, which makes the least direct gap 1.65 eV, as in HSE06. The band gap in HSE06 is 1.45 eV, and without phonons nothing is absorbed between the two.", "The transition across r²SCAN's least direct gap, at Γ, is allowed: its Kane energy 2|p|²/m is 1.91 eV, as a mean over polarisations.", "Some polarisation reaches 1 per μm at 1.71 eV, and at 2.75 eV all of them do, a spread of 1.03 eV. The first polarisation lies along b and the last at 25° from c, 90° apart.", "Up to 9 eV, the mean ε₂, smoothed, has peaks of 12 at 3.9 eV and 8.5 at 5.2 eV.", "Light of 589 nm lies above the direct gap, so the index there is the real part of a complex one, which we haven't tested and which can change fast with the wavelength. The mean index rises by 0.4006 from 656 to 486 nm, for an Abbe number of 5.5, which doesn't count, since the crystal absorbs at or near those wavelengths.", "Sunlight (AM1.5G) offers 30.7 mA/cm² above the band gap of 1.45 eV, of which a film 500 nm thick on a mirror, with no reflection at its front, absorbs 18.1 by direct transitions. With only the radiative loss of a perfect absorber with that gap, a film's efficiency would be 19.0%.", "The remaining notes are on the crystal's structure and ground state.", "At its size, the gap in r²SCAN is typically 20 to 40% too narrow, by our tests, and can be under half the real one."]}, "run_times": {"this_property": ["HSE06 single point with band energies (10 atoms, 72 k-points, bands at 7 k-points): 26 s on 16 vCPUs (AMD EPYC).", "r²SCAN single point with independent-particle optics, 2 runs (10 atoms, 96 k-points): 19 s (1 k-point for the optics, 35 empty bands) and 6.2 min (59 empty bands) on 4 vCPUs (AMD EPYC).", "Together these used 33 vCPU-minutes."]}}